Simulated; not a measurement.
{"formula": "AuInSe2", "space_group": "I-42m", "property": "Seebeck coefficient against doping and temperature", "of": {"carriers": "holes"}, "method": {"name": "Boltzmann equation at a constant relaxation time, on r²SCAN's bands with spin–orbit coupling and without rVV10", "program": "The DFT code and BoltzTraP2 26.3.1", "known_error": "In our only tests with gaps over 1 eV in r²SCAN, on three oxides and TiCoSb, whose gaps reach 2.2 eV, it fell short of all 14 measured coefficients, typically by a third."}, "notes": ["BoltzTraP2 interpolated the bands from 205 k-points that symmetry leaves distinct, and misses further points near the edges by about 1 meV.", "Each mass is that of one parabolic band with as many holes and the same conductivity or Seebeck coefficient.", "The values without an axis are for grains of all orientations side by side.", "While one sign of carrier conducts, the coefficient depends on how the relaxation time changes with energy, and not on its length. The second set of values has scattering in proportion to the density of states, which in doped crystals missed measurements by more, nearly always falling short, and sometimes had the wrong sign.", "The highest power factor is sought among the dopings of 10¹⁷ to 10²¹ per cm³ that give the coefficient the carriers' own sign, and leave the Fermi level within 0.5 eV of the gap.", "Doping only moves the Fermi level in the static crystal's bands, which is crude at 10²¹ per cm³. Phonon drag and polarons are left out, and whether the crystal can be so doped or so heated isn't calculated.", "The remaining notes are on the crystal's structure and ground state.", "The gap in r²SCAN+rVV10 is typically 20 to 30% too narrow, by our tests.", "With spin–orbit coupling a gap in r²SCAN+rVV10 is usually too narrow, so it needn't be nearer the real one than the gap without."], "caution": "Some of these results are doubtful; see the notes after them.", "values": {"net_doping_per_cm3": [1e+18, 1e+19, 1e+20, 1e+21], "seebeck_coefficient_microvolt_per_K": {"300 K": [600, 402, 210, 68], "600 K": [684, 486, 290, 111], "900 K": [727, 529, 332, 140]}, "seebeck_coefficient_with_scattering_by_density_of_states_microvolt_per_K": {"300 K": [553, 356, 169, 36], "600 K": [635, 437, 242, 68], "900 K": [680, 482, 285, 97]}, "seebeck_coefficient_by_axis_microvolt_per_K": {"a": {"300 K": [590, 393, 202, 73], "600 K": [687, 489, 295, 126], "900 K": [744, 546, 349, 166]}, "c": {"300 K": [603, 405, 212, 66], "600 K": [684, 485, 289, 106], "900 K": [721, 523, 325, 130]}}, "conductivity_over_relaxation_time_1e18_per_ohm_m_s": {"300 K": [0.023, 0.23, 2.3, 20], "600 K": [0.021, 0.2, 2.0, 18], "900 K": [0.017, 0.17, 1.7, 15]}, "conductivity_over_relaxation_time_by_axis_1e18_per_ohm_m_s": {"a": {"300 K": [0.0093, 0.092, 0.88, 7.3], "600 K": [0.0079, 0.079, 0.77, 6.9], "900 K": [0.007, 0.07, 0.69, 6.3]}, "c": {"300 K": [0.051, 0.51, 5.1, 44], "600 K": [0.046, 0.46, 4.5, 39], "900 K": [0.038, 0.38, 3.8, 32]}}, "undoped_seebeck_coefficient_microvolt_per_K": {"900 K": -474}, "undoped_seebeck_coefficient_with_scattering_by_density_of_states_microvolt_per_K": {"900 K": -897}, "undoped_seebeck_coefficient_by_axis_microvolt_per_K": {"a": {"900 K": -803}, "c": {"900 K": -52}}, "undoped_conductivity_over_relaxation_time_1e18_per_ohm_m_s": {"900 K": 0.00019}, "undoped_conductivity_over_relaxation_time_by_axis_1e18_per_ohm_m_s": {"a": {"900 K": 0.00016}, "c": {"900 K": 0.00025}}, "undoped_carriers_of_each_sign_per_cm3": {"900 K": 2900000000000000.0}, "fermi_level_below_the_valence_band_top_eV": {"300 K": [-0.12, -0.06, 0.01, 0.14], "600 K": [-0.29, -0.17, -0.05, 0.12], "900 K": [-0.49, -0.31, -0.13, 0.09]}, "conductivity_mass_in_electron_masses": {"300 K": [1.2, 1.2, 1.2, 1.4], "600 K": [1.4, 1.4, 1.4, 1.6], "900 K": [1.6, 1.6, 1.6, 1.9]}, "seebeck_mass_in_electron_masses": {"300 K": [2.3, 2.3, 2.2, 2.3], "600 K": [2.2, 2.2, 2.2, 2.1], "900 K": [2.0, 2.0, 2.0, 1.9]}, "highest_power_factor_over_relaxation_time_1e10_W_per_m_K2_s": {"300 K": 11, "600 K": 25, "900 K": 31}, "doping_at_that_power_factor_per_cm3": {"300 K": 2e+20, "600 K": 5e+20, "900 K": 6e+20}, "seebeck_coefficient_at_that_power_factor_microvolt_per_K": {"300 K": 146, "600 K": 162, "900 K": 181}, "gap_of_these_bands_eV": 1.71}, "structure": {"cell": {"a": 5.805, "c": 13.158}, "sites": [["Au", "4e", 0, 0, 0.1083], ["In", "4d", 0, 0.5, 0.25], ["Se", "8i", 0.2061, 0.2061, 0.3745]], "relaxed_in": "r²SCAN+rVV10", "starting_structure": "a calculated one from the Open Quantum Materials Database"}, "ground_state": {"method": "r²SCAN+rVV10", "program": "dft", "energy_above_hull_meV_per_atom": 16, "magnetic_order": "none"}, "notes_on_the_results": {"notes": ["The bands have a gap of 1.71 eV, against a gap of 1.82 eV without spin–orbit coupling.", "Within 0.3 eV of their top, the valence bands have maxima at a point near k = (0.28, 0, 1) (4 valleys, in one spin–orbit branch). Here k is in the reciprocal axes of the conventional cell. Valleys with a barrier of under 15 meV between them count as one. Where the coupling parts the spins, a valley that is named for a point may lie beside it.", "The undoped values hang on the gap, and the coefficient above all on the assumption that electrons and holes have the same relaxation time. At 900 K they hold only for a perfect crystal, since a real one's defects can outnumber so few carriers. At 900 K the coefficient can be tens of μV/K off, since the sums count no state over 18 kT from the Fermi level. At 300 and 600 K the gap is too wide for the sums to give them."]}, "run_times": {"this_property": ["r²SCAN single point, 2 runs (8 atoms): 8 s (75 k-points) and 14 s (200 k-points) on 4 vCPUs (AMD EPYC).", "r²SCAN single point with band energies, 3 runs (8 atoms, 75 k-points): from 10 s (bands at 11 k-points) to 52 s (bands at 50 k-points) on 4 vCPUs (AMD EPYC), summing to 93 s.", "r²SCAN+SOC single point with band energies, 3 runs (8 atoms, 75 k-points): from 11 s (bands at 27 k-points) to 31 s (bands at 119 k-points) on 16 vCPUs (AMD EPYC), summing to 68 s.", "BoltzTraP2, band interpolation and Boltzmann transport (8 atoms, 20 bands, 205 irreducible k-points): 6 s on 4 vCPUs (AMD EPYC).", "BoltzTraP2, band interpolation and search for valleys (8 atoms, 20 bands, 205 irreducible k-points): 3 s on 4 vCPUs (AMD EPYC).", "Together these used 26 vCPU-minutes."]}}